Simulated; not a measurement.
{"formula": "Ca2ZnO3", "space_group": "Cmc2_1", "property": "effective masses", "method": {"name": "r²SCAN without spin–orbit coupling or phonons, as the bare bands' conductivity masses, averaged over each edge's carriers at 300 K", "program": "The DFT code and BoltzTraP2 26.3.1", "known_error": "In our tests against HSE06 with spin–orbit coupling, r²SCAN's mean masses were 8% off for the electrons of 12 semiconductors and 13% off for the holes of nine, which were mostly too light."}, "notes": ["A carrier's mass is the harmonic mean over directions.", "The distance to the next band is the least at one k-point, among the states within 0.1 eV of the edge.", "Values are capped at 50 mₑ. A heavier mass is only rough, and the interpolation's noise can make it far too light.", "Coordinates of k are in the reciprocal axes of the conventional cell.", "The remaining notes are on the crystal's structure and ground state.", "The gap in r²SCAN is typically 20 to 30% too narrow, by our tests."], "structure": {"cell": {"a": 11.246, "b": 6.483, "c": 4.83}, "sites": [["Ca", "8b", 0.1601, 0.1772, 0], ["Zn", "4a", 0, 0.3382, 0.4701], ["O", "4a", 0, 0.3683, 0.051], ["O", "8b", 0.1536, 0.1766, 0.5095]], "relaxed_in": "r²SCAN", "starting_structure": "a calculated one from the Alexandria database"}, "values": {"electron_mass_mₑ": 0.43, "electron_masses_by_direction_mₑ": {"along a": 0.4, "along b": 0.41, "along c": 0.49}, "electron_density_of_states_mass_mₑ": 0.42, "effective_density_of_conduction_states_at_300_K_per_cm3": 6.9e+18, "conduction_bottom_at": "Γ", "distance_to_the_next_conduction_band_eV": 1.64, "hole_mass_mₑ": 2.4, "hole_masses_by_direction_mₑ": {"along c": 0.82, "along b": 45, "along a": "over 50"}, "hole_density_of_states_mass_mₑ": 15, "effective_density_of_valence_states_at_300_K_per_cm3": 1.4e+21, "valence_top_at": "near k = (0.46, 0.48, 0.38)", "distance_to_the_next_valence_band_eV": 0.04}, "ground_state": {"method": "r²SCAN", "program": "dft", "energy_above_hull_meV_per_atom": 100, "magnetic_order": "none"}, "notes_on_the_results": {"notes": ["The valence band comes within 0.02 eV of its top at a point near k = (0.06, 0.43, 0.37) too.", "Holes, whose edge lies at a point near k = (0.46, 0.48, 0.38): 0.82 mₑ along c, 44.7 along b and 520 along a, with a harmonic mean of 2.40. Their band comes within 0.02 eV of that edge at a point near k = (0.06, 0.43, 0.37). Their density-of-states mass, with all bands and valleys, is 14.6 mₑ. At the edge's own wavevector, the next band lies 0.40 eV lower. Among the states within 0.1 eV of the edge, that vertical distance falls to about 0.04 eV."]}, "run_times": {"this_property": ["r²SCAN single point with band energies, 2 runs (12 atoms, 48 k-points): 8 s (bands at 1 k-point) and 22 s (bands at 60 k-points) on 4 vCPUs (AMD EPYC).", "r²SCAN single point with band energies, 5 runs (12 atoms, 48 k-points): from 9 s (bands at 254 k-points) to 15 s (bands at 289 k-points) on 16 vCPUs (AMD EPYC), summing to 57 s.", "BoltzTraP2, band interpolation and Boltzmann transport (12 atoms, 4 bands, 811 irreducible k-points): 24 s on 4 vCPUs (AMD EPYC).", "Together these used 19 vCPU-minutes."]}}